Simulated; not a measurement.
{"formula": "Ca3Au5", "space_group": "P-62m", "property": "plasma frequency and Fermi velocity", "method": {"name": "r²SCAN", "program": "The DFT code and BoltzTraP2 26.3.1", "known_error": "In our tests on 28 metals, its plasma frequencies missed the measured ones by 13% in the median and were mostly too high, most of all in the magnets Fe and FeSn, at 1.7 and 2.6 times the measured."}, "notes": ["BoltzTraP2 interpolated the bands from 629 irreducible k-points. The sums over the Fermi surface are at 300 K, without spin–orbit coupling. The plasma frequency is Drude's, unscreened. All electrons are taken to have one mean free path λ, which isn't calculated. Correlations that make electrons heavier are left out."], "structure": {"cell": {"a": 7.27, "c": 3.979}, "sites": [["Ca", "3f", 0.3752, 0, 0], ["Au", "2d", "1/3", "2/3", 0.5], ["Au", "3g", 0.7677, 0, 0.5]], "relaxed_in": "r²SCAN", "starting_structure": "a calculated one, made by putting other elements into a structure from the Materials Project or the Crystallography Open Database and relaxing it with the learned potential PET-OMat"}, "values": {"plasma_frequency_eV": 4.88, "rms_fermi_velocity_1e5_m_per_s": 8.28, "resistivity_times_mean_free_path_1e-16_ohm_m2": 17.9, "lowest_plasma_frequency_eV": 4.64, "highest_plasma_frequency_eV": 5.0, "resistivity_times_mean_free_path_along_best_axis_1e-16_ohm_m2": 16.7, "resistivity_times_mean_free_path_along_worst_axis_1e-16_ohm_m2": 20.6}, "ground_state": {"method": "r²SCAN", "program": "dft", "energy_above_hull_meV_per_atom": 0, "magnetic_order": "none"}, "notes_on_the_results": {"notes": ["The plasma frequency is 5.00 eV in the ab plane and 4.64 along c, with a root mean square of 4.88. On their own k-mesh, these sums have 0.30 states per eV and atom at the Fermi level.", "The resistivity times λ is 16.7 × 10⁻¹⁶ Ω m² in the ab plane and 20.6 along c, with a harmonic mean of 17.9."]}, "run_times": {"this_property": ["r²SCAN single point with band energies, 2 runs (8 atoms, 360 k-points): 30 s (bands at 56 k-points) and 37 s (bands at 108 k-points) on 4 vCPUs (AMD EPYC).", "r²SCAN single point with band energies, 5 runs (8 atoms, 360 k-points): from 12 s (bands at 252 k-points) to 41 s (bands at 629 k-points) on 16 vCPUs, summing to 1.8 min.", "BoltzTraP2, band interpolation and Boltzmann transport, 4 runs (8 atoms, 4 bands): from 13 s (108 irreducible k-points) to 17 s (629 irreducible k-points) on 4 vCPUs (AMD EPYC), summing to 64 s.", "Together these used 38 vCPU-minutes."]}}